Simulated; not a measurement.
{"fragment": "TaCl5", "formula": "TaCl5", "face": "Al₃Ta(110)", "about": "Part of a network of reactions for the thermal atomic layer deposition of Al3Ta on itself. The slab was cut from the crystal at rev-vdW-DF2's lattice (a = 3.846, c = 8.550 Å), and is 8.1 Å thick, with its lowest 57% of atoms held and Al outermost. In rev-vdW-DF2 it had the lowest surface energy of 23 endings of 9 low-index faces that aren't polar, each in its smallest cell, at chemical potentials midway between those of the film's equilibria with its two neighbouring solids. In rev-vdW-DF2's tests of this slab with Cl, CO and an adatom, a finer k-mesh than the energies' moved an energy of adsorption by up to 0.01 eV (0.7%), a wider cell (where the site was the same) by 0.01 eV (0.6%), and more held layers by 0.04 eV (2.3%), where the percentages are of those energies' mean size.", "method": "Plane-wave PAW DFT. rev-vdW-DF2 made the structures and vibrations, from starts that learned potentials proposed, and r²SCAN+rVV10, optB88-vdW and RPBE are single points on those structures. optB88-vdW is close kin to rev-vdW-DF2, so their agreement shows little, and RPBE has no dispersion, so it binds large fragments too weakly. A star marks what is adsorbed. Each fragment is alone in its cell on a clean face, where a film that grows is crowded and rough. Energies are electronic, with no zero-point energy unless they say so. The slab is Al66Ta18, with its lowest 48 atoms held, in a cell of 1.40 nm² by 25 Å, with a dipole correction. Its k-mesh is 2×2 shifted for structures and 3×3 for energies, which are extrapolated from a Gaussian smearing of 0.2 eV. Each energy had a search for lower electronic states. rev-vdW-DF2's also tested for a magnet, and the other methods have spin only where it found one. Free molecules and solids were relaxed in rev-vdW-DF2 too, in cells and meshes of their own, and each method has one cutoff for them and the slab. Atoms count as bonded within 1.22 times the sum of their covalent radii plus 0.1 Å, and hollows of different stacking aren't told apart. Wavenumbers are with the slab held still, so by the reduced mass the stretch of a bond to one of its atoms is too low, by up to about half where that atom is much the lighter.", "search": "The learned potential PET-MAD relaxed 112 starts, which were made by bringing the free molecule down onto the face, and as that could put its centre on the slab, 72 more that were docked. It then tried 96 changes to the lowest. Another learned potential relaxed 144 more starts. DFT relaxed 3 of the proposed structures.", "known_errors": ["Against 9 binding energies of H, O and small molecules on Ru, Rh and Ir, derived from measurements, the mean absolute error was 0.33 eV (29% of the mean size) in rev-vdW-DF2, 0.49 (43%) in r²SCAN+rVV10, 0.33 (29%) in optB88-vdW and 0.29 (25%) in RPBE. In rev-vdW-DF2, all of them were too strong. RPBE's error is mostly that of NH₃ and two alkanes, which it binds too weakly or not at all. In rev-vdW-DF2, 7 differences between them of over 0.2 eV (0.61 on average) were 25% off, and 100% had the right sign. So rev-vdW-DF2 missed our pass mark (0.2 eV and 25%, with differences under 50% off and 85% right in sign). Trends between faces are barely tested. No measured case had a halogen, a precursor or a large ligand, or was on Mo or a compound.", "In all 26 whole reactions that were checked against tabulated enthalpies (of metal halides, carbonyls and RuO₄), all four methods put the way from the gaseous precursor to the film too far uphill, by a mean 1.6 to 1.9 eV a molecule (47% to 57% of the mean size). Their spread doesn't show this error, and how it's shared among the steps is unknown.", "A random 75 early fragments were searched again, about three times as hard and from another seed. In rev-vdW-DF2 that found a state over 0.1 eV lower (3% of a mean formation energy) in 6 of them, by at most 0.8 eV. The larger ones among them had had about 50 to 65 starts on PET-MAD, where later ones have 112."], "adsorption_energy_eV": {"reaction": "TaCl5(g) → TaCl5*", "rev-vdW-DF2": -2.3, "r²SCAN+rVV10": -2.57, "optB88-vdW": -2.33, "RPBE": -0.93, "range": "1.64 eV, 81% of their mean size (0.27 eV without RPBE)", "signs": "agree"}, "formation_energy_eV": {"reaction": "Ta(solid) + 5 HCl(g) → TaCl5* + 2.5 H2(g)", "rev-vdW-DF2": -6.26, "r²SCAN+rVV10": -6.73, "optB88-vdW": -6.64, "RPBE": -4.67, "range": "2.06 eV, 34% of their mean size (0.47 eV without RPBE)", "signs": "agree"}, "desorption": {"about": "Whole, by detailed balance with an ideal gas, assuming that every collision sticks with no barrier, on 15 sites a nm². It may react sooner. The adsorbate's atoms vibrate harmonically on a rigid slab, with imaginary modes and those under 50 cm⁻¹ raised to that, which understates the entropy of what is loosely bound.", "°C": [200, 300, 400], "rev-vdW-DF2_zero_point_change_on_adsorbing_eV": 0.01, "free_energy_of_adsorption_at_10_Pa_eV": {"rev-vdW-DF2": [-0.93, -0.66, -0.39], "r²SCAN+rVV10": [-1.2, -0.93, -0.66], "optB88-vdW": [-0.96, -0.69, -0.42], "RPBE": [0.45, 0.72, 0.99]}, "log10_rate_constant_per_s": {"rev-vdW-DF2": [-6.3, -2.2, 0.6], "r²SCAN+rVV10": [-9.1, -4.5, -1.4], "optB88-vdW": [-6.6, -2.5, 0.4], "RPBE": [8.4, 9.9, 10.9], "range": [17.5, 14.4, 12.3], "range_without_RPBE": [2.8, 2.3, 2.0]}}, "in_rev-vdW-DF2": {"bonded": "Ta to 4 Al and 1 Ta; Cl to 1 Al (×4)", "bonds_to_the_slab_Å": {"Ta1–Ta(s)": [3.04], "Ta1–Al(s)": [3.15, 3.15, 3.15, 3.15], "Cl2–Al(s)": [2.31], "Cl3–Al(s)": [2.3], "Cl4–Al(s)": [2.31], "Cl6–Al(s)": [2.31]}, "own_bonds_Å": {"Ta1–Cl2": 2.51, "Ta1–Cl3": 2.51, "Ta1–Cl4": 2.51, "Ta1–Cl5": 2.41, "Ta1–Cl6": 2.51}, "bader_charge_e": -1.92, "bader_charges_e": {"Ta1": 1.62, "Cl2": -0.74, "Cl3": -0.74, "Cl4": -0.74, "Cl5": -0.55, "Cl6": -0.74}, "work_function_eV": {"clean": 4.01, "with_it": 4.97}, "d_band_centre_of_the_bonded_atoms_when_clean_eV": 0.47, "moment_of_the_cell_μB": 0.77, "largest_move_of_a_slab_atom_Å": 0.12, "wavenumbers_cm-1": "37 41 53 83 87 97 104 108 122 201 211 225 229 253 262 263 265 304", "poses_and_their_eV_above_it_on_the_structures_mesh": [["Ta to 4 Al and 1 Ta; Cl to 1 Al (×4)", 0.0], ["Ta to 5 Al; Cl to 1 Al (×4)", 0.42]], "structure_Å": "Ta1 0.00 0.00 1.89; Cl2 -1.70 1.79 2.34; Cl3 1.70 -1.79 2.34; Cl4 1.70 1.79 2.34; Cl5 0.00 0.00 4.31; Cl6 -1.70 -1.79 2.34; Ta(s) 0.00 0.00 -1.14; Al(s) -1.40 2.15 0.08; Al(s) 1.41 -2.15 0.08; Al(s) 1.41 2.15 0.08; Al(s) -1.40 -2.15 0.08"}, "run_times": ["a search for a fragment's poses with the learned potential PET-MAD (90 atoms): 1,023 s on 16 vCPUs (Intel Xeon).", "relaxations with a learned potential, and not DFT (90 atoms): 30 s on one shared H100.", "rev-vdW-DF2 relaxation of a slab, 4 runs (84 to 90 atoms): 35 to 399 s each on 16 vCPUs (AMD EPYC, Intel Xeon).", "rev-vdW-DF2 single point on a slab, with a search for lower electronic states, 3 runs (84 to 90 atoms): 18 to 946 s each on 16 vCPUs (AMD EPYC, Intel Xeon).", "r²SCAN+rVV10 single point on a slab, with a search for lower electronic states, 2 runs (84 to 90 atoms): 126 to 576 s each on 16 vCPUs (AMD EPYC, Intel Xeon).", "optB88-vdW single point on a slab, with a search for lower electronic states, 2 runs (84 to 90 atoms): 29 to 173 s each on 16 vCPUs (AMD EPYC).", "RPBE single point on a slab, with a search for lower electronic states, 2 runs (84 to 90 atoms): 28 to 236 s each on 16 vCPUs (AMD EPYC, Intel Xeon).", "rev-vdW-DF2 force constants of an adsorbate by finite differences in the DFT code (90 atoms): 782 s on 16 vCPUs (AMD EPYC)."]}